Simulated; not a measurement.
{"series": "Hyperfine couplings: pairs of H in oxygen vacancies in amorphous InGaZnO₄", "what_changes": "the site", "about": "These values are gathered from the members' own records, and the series may have further members that aren't given here. A pair of members is compared in the methods that have both. The methods disagree on it if two put it in opposite orders, each by more than any stated margin, and it's otherwise too close to tell if one is within that margin. Signs are counted likewise. A percentage is null where the mean size is within the margin. Agreement between methods doesn't show that they're right.", "quantities": [{"quantity": "the standard deviation of the whole ESR pattern at charge +1 (with one electron trapped on metals), in mT", "methods_and_checks": ["Plane-wave PAW DFT in VASP 6.6.1, with the potentials In_d, Ga_d_GW, Zn, O and H, at 450 eV, in a periodic amorphous cell of about 72 metal atoms, made self-consistent at the one k-point (¼, ¼, ¼). Each run begins with a rough one in PBEsol, which in a charged cell gives a BRMIX warning, as it starts from neutral atoms. Every run is a single point at a structure that r²SCAN relaxed in our DFT code, in a cell that a learned potential had quenched. A defect's structure is a minimum from a search about one site. It needn't be the lowest there, nor its charge the stable one. The cell has one defect for about 100 O, and a uniform background cancels any charge. Its O are matched to the perfect film's by the least movement, which also names any vacant site, and a distance from the defect is from the nearest of that site and its H. r²SCAN and LAK are meta-GGAs, and HSE06 is a screened hybrid. A hyperfine coupling, as ESR or ENDOR sees it, is between the cell's one unpaired electron and a nucleus, with the atoms at rest, scalar relativity and no spin–orbit coupling. It has an isotropic (Fermi contact) part and a dipolar one, and its principal values include both. The core's polarisation is included for O, and left out for the metals. The nuclear g-factors are 5.586 for ¹H, −0.758 for ¹⁷O, 1.231 for ¹¹⁵In, 1.344 for ⁶⁹Ga and 0.350 for ⁶⁷Zn, from PySCF's table. An atom's spin is that within its own sphere, so the atoms' spins add up to less than one, and H's small sphere holds only about 37% of a neutral H atom's. The spread is the share of the atoms over which the spin lies, by the participation ratio of their spins' sizes. The pattern's standard deviation is that in field of all the ESR lines together, resolved splittings included, from the couplings of all the cell's In, Ga and H, taken as those isotopes, over all directions, at a g of 2 and in a much greater field. It isn't one line's width, and where one nucleus gives most of it, ESR may see separate lines. In, Ga and Zn count as bonded to O within 2.65, 2.35 and 2.5 Å, and to H within 2.45, 2.2 and 2.25, and H to O within 1.3. Such a form is almost never the stable one, and many sites have none. Of about 2,100, 99% lay over the mean of the two neighbouring charges in HSE06, and a neutral H atom by 1.7 to 3.2 eV. In eight small radicals in r²SCAN, each element's largest principal values were on average within 3% of those of PySCF with all electrons. In another, whose spin lies in a p orbital of O, r²SCAN's isotropic part there was 50% too large, and HSE06's 4%. At a Zn with spin in its d shell, the core's term that is left out can exceed the isotropic coupling. In six defects' cells in r²SCAN, four k-points moved the largest isotropic coupling by at most 3%, though in three the gap closed, so a larger cell, which wasn't tried, might not hold the electron so. LAK's and HSE06's values are at r²SCAN's structure, and would differ at their own. No second code has repeated a film. Against the largest principal values at ten nuclei, of interstitial Zn in ZnSe, H in CaF₂, muonium in MgO and the radicals ZnH, GaO and InO, HSE06's median miss was 5%, with eight within 30%, which passes our bars of 15% and three quarters. r²SCAN's was 5%, and LAK's 6%. But the only Ga and In among them, in GaO and InO, were 46 and 68% too small in HSE06, 30 and 44% in r²SCAN, and 10 and 12% in LAK. We found no measured coupling of a vacancy, or in a film."], "members": [{"member": "cell 1, site 81", "note": "Its form is shallow in r²SCAN, and may ionise in a larger cell.", "r²SCAN": 598.2, "LAK": 647.4, "HSE06": 687.9}, {"member": "cell 7, site 140", "note": "Its form is shallow in r²SCAN, and may ionise in a larger cell.", "r²SCAN": 604.1, "LAK": 657.6, "HSE06": 695.4}], "agreement": {"margin": 1.0, "all methods": {"on_each_member's_sign": {"agree": 2, "disagree": 0}, "on_each_pair's_order": {"agree": 1, "disagree": 0}}, "LAK against r²SCAN": {"on_each_member's_sign": {"agree": 2, "disagree": 0}, "on_each_pair's_order": {"agree": 1, "disagree": 0}, "mean_difference": 51.3, "mean_absolute_difference_as_percent_of_the_mean_size": 8.5, "mean_absolute_difference_in_changes_between_members_as_percent_of_their_mean_size": 72.9}, "HSE06 against r²SCAN": {"on_each_member's_sign": {"agree": 2, "disagree": 0}, "on_each_pair's_order": {"agree": 1, "disagree": 0}, "mean_difference": 90.5, "mean_absolute_difference_as_percent_of_the_mean_size": 15.1, "mean_absolute_difference_in_changes_between_members_as_percent_of_their_mean_size": 27.1}}}, {"quantity": "¹H's isotropic coupling at an H that isn't a hydroxyl's at charge +1 (with one electron trapped on metals), in MHz", "methods_and_checks": ["Plane-wave PAW DFT in VASP 6.6.1, with the potentials In_d, Ga_d_GW, Zn, O and H, at 450 eV, in a periodic amorphous cell of about 72 metal atoms, made self-consistent at the one k-point (¼, ¼, ¼). Each run begins with a rough one in PBEsol, which in a charged cell gives a BRMIX warning, as it starts from neutral atoms. Every run is a single point at a structure that r²SCAN relaxed in our DFT code, in a cell that a learned potential had quenched. A defect's structure is a minimum from a search about one site. It needn't be the lowest there, nor its charge the stable one. The cell has one defect for about 100 O, and a uniform background cancels any charge. Its O are matched to the perfect film's by the least movement, which also names any vacant site, and a distance from the defect is from the nearest of that site and its H. r²SCAN and LAK are meta-GGAs, and HSE06 is a screened hybrid. A hyperfine coupling, as ESR or ENDOR sees it, is between the cell's one unpaired electron and a nucleus, with the atoms at rest, scalar relativity and no spin–orbit coupling. It has an isotropic (Fermi contact) part and a dipolar one, and its principal values include both. The core's polarisation is included for O, and left out for the metals. The nuclear g-factors are 5.586 for ¹H, −0.758 for ¹⁷O, 1.231 for ¹¹⁵In, 1.344 for ⁶⁹Ga and 0.350 for ⁶⁷Zn, from PySCF's table. An atom's spin is that within its own sphere, so the atoms' spins add up to less than one, and H's small sphere holds only about 37% of a neutral H atom's. The spread is the share of the atoms over which the spin lies, by the participation ratio of their spins' sizes. The pattern's standard deviation is that in field of all the ESR lines together, resolved splittings included, from the couplings of all the cell's In, Ga and H, taken as those isotopes, over all directions, at a g of 2 and in a much greater field. It isn't one line's width, and where one nucleus gives most of it, ESR may see separate lines. In, Ga and Zn count as bonded to O within 2.65, 2.35 and 2.5 Å, and to H within 2.45, 2.2 and 2.25, and H to O within 1.3. Such a form is almost never the stable one, and many sites have none. Of about 2,100, 99% lay over the mean of the two neighbouring charges in HSE06, and a neutral H atom by 1.7 to 3.2 eV. In eight small radicals in r²SCAN, each element's largest principal values were on average within 3% of those of PySCF with all electrons. In another, whose spin lies in a p orbital of O, r²SCAN's isotropic part there was 50% too large, and HSE06's 4%. At a Zn with spin in its d shell, the core's term that is left out can exceed the isotropic coupling. In six defects' cells in r²SCAN, four k-points moved the largest isotropic coupling by at most 3%, though in three the gap closed, so a larger cell, which wasn't tried, might not hold the electron so. LAK's and HSE06's values are at r²SCAN's structure, and would differ at their own. No second code has repeated a film. Against the largest principal values at ten nuclei, of interstitial Zn in ZnSe, H in CaF₂, muonium in MgO and the radicals ZnH, GaO and InO, HSE06's median miss was 5%, with eight within 30%, which passes our bars of 15% and three quarters. r²SCAN's was 5%, and LAK's 6%. But the only Ga and In among them, in GaO and InO, were 46 and 68% too small in HSE06, 30 and 44% in r²SCAN, and 10 and 12% in LAK. We found no measured coupling of a vacancy, or in a film."], "members": [{"member": "cell 1, site 81, H 167 (Ga)", "note": "Its form is shallow in r²SCAN, and may ionise in a larger cell.", "r²SCAN": 33.0, "LAK": 29.0, "HSE06": 25.0}, {"member": "cell 7, site 140, H 167 (Ga)", "note": "Its form is shallow in r²SCAN, and may ionise in a larger cell.", "r²SCAN": -9.0, "LAK": -13.0, "HSE06": -14.0}, {"member": "cell 7, site 140, H 168 (no metal)", "note": "Its form is shallow in r²SCAN, and may ionise in a larger cell.", "r²SCAN": 94.0, "LAK": 109.0, "HSE06": 98.0}], "agreement": {"margin": 10.0, "all methods": {"on_each_member's_sign": {"agree": 2, "disagree": 0, "too_close_to_tell": 1}, "on_each_pair's_order": {"agree": 3, "disagree": 0}}, "LAK against r²SCAN": {"on_each_member's_sign": {"agree": 2, "disagree": 0, "too_close_to_tell": 1}, "on_each_pair's_order": {"agree": 3, "disagree": 0}, "mean_difference": 2.33, "mean_absolute_difference_as_percent_of_the_mean_size": 16.9, "mean_absolute_difference_in_changes_between_members_as_percent_of_their_mean_size": 18.4}, "HSE06 against r²SCAN": {"on_each_member's_sign": {"agree": 2, "disagree": 0, "too_close_to_tell": 1}, "on_each_pair's_order": {"agree": 3, "disagree": 0}, "mean_difference": -3.0, "mean_absolute_difference_as_percent_of_the_mean_size": 12.5, "mean_absolute_difference_in_changes_between_members_as_percent_of_their_mean_size": 11.7}}}, {"quantity": "¹¹⁵In's isotropic coupling at the metal with the most spin at charge +1 (with one electron trapped on metals), in MHz", "methods_and_checks": ["Plane-wave PAW DFT in VASP 6.6.1, with the potentials In_d, Ga_d_GW, Zn, O and H, at 450 eV, in a periodic amorphous cell of about 72 metal atoms, made self-consistent at the one k-point (¼, ¼, ¼). Each run begins with a rough one in PBEsol, which in a charged cell gives a BRMIX warning, as it starts from neutral atoms. Every run is a single point at a structure that r²SCAN relaxed in our DFT code, in a cell that a learned potential had quenched. A defect's structure is a minimum from a search about one site. It needn't be the lowest there, nor its charge the stable one. The cell has one defect for about 100 O, and a uniform background cancels any charge. Its O are matched to the perfect film's by the least movement, which also names any vacant site, and a distance from the defect is from the nearest of that site and its H. r²SCAN and LAK are meta-GGAs, and HSE06 is a screened hybrid. A hyperfine coupling, as ESR or ENDOR sees it, is between the cell's one unpaired electron and a nucleus, with the atoms at rest, scalar relativity and no spin–orbit coupling. It has an isotropic (Fermi contact) part and a dipolar one, and its principal values include both. The core's polarisation is included for O, and left out for the metals. The nuclear g-factors are 5.586 for ¹H, −0.758 for ¹⁷O, 1.231 for ¹¹⁵In, 1.344 for ⁶⁹Ga and 0.350 for ⁶⁷Zn, from PySCF's table. An atom's spin is that within its own sphere, so the atoms' spins add up to less than one, and H's small sphere holds only about 37% of a neutral H atom's. The spread is the share of the atoms over which the spin lies, by the participation ratio of their spins' sizes. The pattern's standard deviation is that in field of all the ESR lines together, resolved splittings included, from the couplings of all the cell's In, Ga and H, taken as those isotopes, over all directions, at a g of 2 and in a much greater field. It isn't one line's width, and where one nucleus gives most of it, ESR may see separate lines. In, Ga and Zn count as bonded to O within 2.65, 2.35 and 2.5 Å, and to H within 2.45, 2.2 and 2.25, and H to O within 1.3. Such a form is almost never the stable one, and many sites have none. Of about 2,100, 99% lay over the mean of the two neighbouring charges in HSE06, and a neutral H atom by 1.7 to 3.2 eV. In eight small radicals in r²SCAN, each element's largest principal values were on average within 3% of those of PySCF with all electrons. In another, whose spin lies in a p orbital of O, r²SCAN's isotropic part there was 50% too large, and HSE06's 4%. At a Zn with spin in its d shell, the core's term that is left out can exceed the isotropic coupling. In six defects' cells in r²SCAN, four k-points moved the largest isotropic coupling by at most 3%, though in three the gap closed, so a larger cell, which wasn't tried, might not hold the electron so. LAK's and HSE06's values are at r²SCAN's structure, and would differ at their own. No second code has repeated a film. Against the largest principal values at ten nuclei, of interstitial Zn in ZnSe, H in CaF₂, muonium in MgO and the radicals ZnH, GaO and InO, HSE06's median miss was 5%, with eight within 30%, which passes our bars of 15% and three quarters. r²SCAN's was 5%, and LAK's 6%. But the only Ga and In among them, in GaO and InO, were 46 and 68% too small in HSE06, 30 and 44% in r²SCAN, and 10 and 12% in LAK. We found no measured coupling of a vacancy, or in a film."], "members": [{"member": "cell 1, site 81, In 0 (5 O)", "note": "Its form is shallow in r²SCAN, and may ionise in a larger cell.", "r²SCAN": 5810.0, "LAK": 6298.0, "HSE06": 6691.0}, {"member": "cell 7, site 140, In 19 (5 O)", "note": "Its form is shallow in r²SCAN, and may ionise in a larger cell.", "r²SCAN": 5879.0, "LAK": 6405.0, "HSE06": 6773.0}], "agreement": {"margin": 10.0, "all methods": {"on_each_member's_sign": {"agree": 2, "disagree": 0}, "on_each_pair's_order": {"agree": 1, "disagree": 0}}, "LAK against r²SCAN": {"on_each_member's_sign": {"agree": 2, "disagree": 0}, "on_each_pair's_order": {"agree": 1, "disagree": 0}, "mean_difference": 507.0, "mean_absolute_difference_as_percent_of_the_mean_size": 8.7, "mean_absolute_difference_in_changes_between_members_as_percent_of_their_mean_size": 55.1}, "HSE06 against r²SCAN": {"on_each_member's_sign": {"agree": 2, "disagree": 0}, "on_each_pair's_order": {"agree": 1, "disagree": 0}, "mean_difference": 888.0, "mean_absolute_difference_as_percent_of_the_mean_size": 15.2, "mean_absolute_difference_in_changes_between_members_as_percent_of_their_mean_size": 18.8}}}, {"quantity": "the standard deviation of the whole ESR pattern at charge +1 (with a neutral H atom or a hole on O), in mT", "methods_and_checks": ["Plane-wave PAW DFT in VASP 6.6.1, with the potentials In_d, Ga_d_GW, Zn, O and H, at 450 eV, in a periodic amorphous cell of about 72 metal atoms, made self-consistent at the one k-point (¼, ¼, ¼). Each run begins with a rough one in PBEsol, which in a charged cell gives a BRMIX warning, as it starts from neutral atoms. Every run is a single point at a structure that r²SCAN relaxed in our DFT code, in a cell that a learned potential had quenched. A defect's structure is a minimum from a search about one site. It needn't be the lowest there, nor its charge the stable one. The cell has one defect for about 100 O, and a uniform background cancels any charge. Its O are matched to the perfect film's by the least movement, which also names any vacant site, and a distance from the defect is from the nearest of that site and its H. r²SCAN and LAK are meta-GGAs, and HSE06 is a screened hybrid. A hyperfine coupling, as ESR or ENDOR sees it, is between the cell's one unpaired electron and a nucleus, with the atoms at rest, scalar relativity and no spin–orbit coupling. It has an isotropic (Fermi contact) part and a dipolar one, and its principal values include both. The core's polarisation is included for O, and left out for the metals. The nuclear g-factors are 5.586 for ¹H, −0.758 for ¹⁷O, 1.231 for ¹¹⁵In, 1.344 for ⁶⁹Ga and 0.350 for ⁶⁷Zn, from PySCF's table. An atom's spin is that within its own sphere, so the atoms' spins add up to less than one, and H's small sphere holds only about 37% of a neutral H atom's. The spread is the share of the atoms over which the spin lies, by the participation ratio of their spins' sizes. The pattern's standard deviation is that in field of all the ESR lines together, resolved splittings included, from the couplings of all the cell's In, Ga and H, taken as those isotopes, over all directions, at a g of 2 and in a much greater field. It isn't one line's width, and where one nucleus gives most of it, ESR may see separate lines. In, Ga and Zn count as bonded to O within 2.65, 2.35 and 2.5 Å, and to H within 2.45, 2.2 and 2.25, and H to O within 1.3. Such a form is almost never the stable one, and many sites have none. Of about 2,100, 99% lay over the mean of the two neighbouring charges in HSE06, and a neutral H atom by 1.7 to 3.2 eV. In eight small radicals in r²SCAN, each element's largest principal values were on average within 3% of those of PySCF with all electrons. In another, whose spin lies in a p orbital of O, r²SCAN's isotropic part there was 50% too large, and HSE06's 4%. At a Zn with spin in its d shell, the core's term that is left out can exceed the isotropic coupling. In six defects' cells in r²SCAN, four k-points moved the largest isotropic coupling by at most 3%, though in three the gap closed, so a larger cell, which wasn't tried, might not hold the electron so. LAK's and HSE06's values are at r²SCAN's structure, and would differ at their own. No second code has repeated a film. Against the largest principal values at ten nuclei, of interstitial Zn in ZnSe, H in CaF₂, muonium in MgO and the radicals ZnH, GaO and InO, HSE06's median miss was 5%, with eight within 30%, which passes our bars of 15% and three quarters. r²SCAN's was 5%, and LAK's 6%. But the only Ga and In among them, in GaO and InO, were 46 and 68% too small in HSE06, 30 and 44% in r²SCAN, and 10 and 12% in LAK. We found no measured coupling of a vacancy, or in a film."], "members": [{"member": "cell 2, site 136", "r²SCAN": 15.5, "LAK": 15.5, "HSE06": 16.1}, {"member": "cell 2, site 148", "note": "Its form relaxes to another structure in HSE06, and ionises.", "r²SCAN": 15.8, "LAK": 15.5, "HSE06": 17.4}, {"member": "cell 5, site 102", "note": "Its form relaxes to another structure in HSE06, and ionises.", "r²SCAN": 22.7, "LAK": 22.0, "HSE06": 25.8}, {"member": "cell 6, site 119", "note": "Its form relaxes to another structure in HSE06.", "r²SCAN": 20.1, "LAK": 19.1, "HSE06": 21.6}, {"member": "cell 6, site 132", "note": "Its form relaxes to another structure in HSE06, and ionises.", "r²SCAN": 16.0, "LAK": 16.2, "HSE06": 18.1}], "agreement": {"margin": 1.0, "all methods": {"on_each_member's_sign": {"agree": 5, "disagree": 0}, "on_each_pair's_order": {"agree": 7, "disagree": 0, "too_close_to_tell": 3}}, "LAK against r²SCAN": {"on_each_member's_sign": {"agree": 5, "disagree": 0}, "on_each_pair's_order": {"agree": 7, "disagree": 0, "too_close_to_tell": 3}, "mean_difference": -0.36, "mean_absolute_difference_as_percent_of_the_mean_size": 2.4, "mean_absolute_difference_in_changes_between_members_as_percent_of_their_mean_size": 16.6}, "HSE06 against r²SCAN": {"on_each_member's_sign": {"agree": 5, "disagree": 0}, "on_each_pair's_order": {"agree": 7, "disagree": 0, "too_close_to_tell": 3}, "mean_difference": 1.78, "mean_absolute_difference_as_percent_of_the_mean_size": 9.9, "mean_absolute_difference_in_changes_between_members_as_percent_of_their_mean_size": 29.9}}}, {"quantity": "¹H's isotropic coupling at an H that isn't a hydroxyl's at charge +1 (with a neutral H atom or a hole on O), in MHz", "methods_and_checks": ["Plane-wave PAW DFT in VASP 6.6.1, with the potentials In_d, Ga_d_GW, Zn, O and H, at 450 eV, in a periodic amorphous cell of about 72 metal atoms, made self-consistent at the one k-point (¼, ¼, ¼). Each run begins with a rough one in PBEsol, which in a charged cell gives a BRMIX warning, as it starts from neutral atoms. Every run is a single point at a structure that r²SCAN relaxed in our DFT code, in a cell that a learned potential had quenched. A defect's structure is a minimum from a search about one site. It needn't be the lowest there, nor its charge the stable one. The cell has one defect for about 100 O, and a uniform background cancels any charge. Its O are matched to the perfect film's by the least movement, which also names any vacant site, and a distance from the defect is from the nearest of that site and its H. r²SCAN and LAK are meta-GGAs, and HSE06 is a screened hybrid. A hyperfine coupling, as ESR or ENDOR sees it, is between the cell's one unpaired electron and a nucleus, with the atoms at rest, scalar relativity and no spin–orbit coupling. It has an isotropic (Fermi contact) part and a dipolar one, and its principal values include both. The core's polarisation is included for O, and left out for the metals. The nuclear g-factors are 5.586 for ¹H, −0.758 for ¹⁷O, 1.231 for ¹¹⁵In, 1.344 for ⁶⁹Ga and 0.350 for ⁶⁷Zn, from PySCF's table. An atom's spin is that within its own sphere, so the atoms' spins add up to less than one, and H's small sphere holds only about 37% of a neutral H atom's. The spread is the share of the atoms over which the spin lies, by the participation ratio of their spins' sizes. The pattern's standard deviation is that in field of all the ESR lines together, resolved splittings included, from the couplings of all the cell's In, Ga and H, taken as those isotopes, over all directions, at a g of 2 and in a much greater field. It isn't one line's width, and where one nucleus gives most of it, ESR may see separate lines. In, Ga and Zn count as bonded to O within 2.65, 2.35 and 2.5 Å, and to H within 2.45, 2.2 and 2.25, and H to O within 1.3. Such a form is almost never the stable one, and many sites have none. Of about 2,100, 99% lay over the mean of the two neighbouring charges in HSE06, and a neutral H atom by 1.7 to 3.2 eV. In eight small radicals in r²SCAN, each element's largest principal values were on average within 3% of those of PySCF with all electrons. In another, whose spin lies in a p orbital of O, r²SCAN's isotropic part there was 50% too large, and HSE06's 4%. At a Zn with spin in its d shell, the core's term that is left out can exceed the isotropic coupling. In six defects' cells in r²SCAN, four k-points moved the largest isotropic coupling by at most 3%, though in three the gap closed, so a larger cell, which wasn't tried, might not hold the electron so. LAK's and HSE06's values are at r²SCAN's structure, and would differ at their own. No second code has repeated a film. Against the largest principal values at ten nuclei, of interstitial Zn in ZnSe, H in CaF₂, muonium in MgO and the radicals ZnH, GaO and InO, HSE06's median miss was 5%, with eight within 30%, which passes our bars of 15% and three quarters. r²SCAN's was 5%, and LAK's 6%. But the only Ga and In among them, in GaO and InO, were 46 and 68% too small in HSE06, 30 and 44% in r²SCAN, and 10 and 12% in LAK. We found no measured coupling of a vacancy, or in a film."], "members": [{"member": "cell 2, site 136, H 167 (Zn2)", "r²SCAN": 474.0, "LAK": 477.0, "HSE06": 488.0}, {"member": "cell 2, site 136, H 168 (Zn)", "r²SCAN": 717.0, "LAK": 717.0, "HSE06": 751.0}, {"member": "cell 2, site 148, H 167 (Zn2)", "note": "Its form relaxes to another structure in HSE06, and ionises.", "r²SCAN": 739.0, "LAK": 718.0, "HSE06": 849.0}, {"member": "cell 2, site 148, H 168 (InGa)", "note": "Its form relaxes to another structure in HSE06, and ionises.", "r²SCAN": 5.0, "LAK": 4.0, "HSE06": 5.0}, {"member": "cell 5, site 102, H 167 (InZn)", "note": "Its form relaxes to another structure in HSE06, and ionises.", "r²SCAN": 59.0, "LAK": 57.0, "HSE06": 54.0}, {"member": "cell 5, site 102, H 168 (InZn)", "note": "Its form relaxes to another structure in HSE06, and ionises.", "r²SCAN": 861.0, "LAK": 854.0, "HSE06": 949.0}, {"member": "cell 6, site 119, H 167 (InZn)", "note": "Its form relaxes to another structure in HSE06.", "r²SCAN": 639.0, "LAK": 643.0, "HSE06": 677.0}, {"member": "cell 6, site 119, H 168 (InZn)", "note": "Its form relaxes to another structure in HSE06.", "r²SCAN": 528.0, "LAK": 526.0, "HSE06": 551.0}, {"member": "cell 6, site 132, H 167 (Zn2)", "note": "Its form relaxes to another structure in HSE06, and ionises.", "r²SCAN": 105.0, "LAK": 104.0, "HSE06": 107.0}, {"member": "cell 6, site 132, H 168 (Zn2)", "note": "Its form relaxes to another structure in HSE06, and ionises.", "r²SCAN": 717.0, "LAK": 705.0, "HSE06": 824.0}], "agreement": {"margin": 10.0, "all methods": {"on_each_member's_sign": {"agree": 9, "disagree": 0, "too_close_to_tell": 1}, "on_each_pair's_order": {"agree": 43, "disagree": 1, "too_close_to_tell": 1}}, "LAK against r²SCAN": {"on_each_member's_sign": {"agree": 9, "disagree": 0, "too_close_to_tell": 1}, "on_each_pair's_order": {"agree": 43, "disagree": 0, "too_close_to_tell": 2}, "mean_difference": -3.9, "mean_absolute_difference_as_percent_of_the_mean_size": 1.1, "mean_absolute_difference_in_changes_between_members_as_percent_of_their_mean_size": 2.3}, "HSE06 against r²SCAN": {"on_each_member's_sign": {"agree": 9, "disagree": 0, "too_close_to_tell": 1}, "on_each_pair's_order": {"agree": 44, "disagree": 0, "too_close_to_tell": 1}, "mean_difference": 41.1, "mean_absolute_difference_as_percent_of_the_mean_size": 8.7, "mean_absolute_difference_in_changes_between_members_as_percent_of_their_mean_size": 14.0}}}, {"quantity": "⁶⁷Zn's isotropic coupling at the metal with the most spin at charge +1 (with a neutral H atom or a hole on O), in MHz", "methods_and_checks": ["Plane-wave PAW DFT in VASP 6.6.1, with the potentials In_d, Ga_d_GW, Zn, O and H, at 450 eV, in a periodic amorphous cell of about 72 metal atoms, made self-consistent at the one k-point (¼, ¼, ¼). Each run begins with a rough one in PBEsol, which in a charged cell gives a BRMIX warning, as it starts from neutral atoms. Every run is a single point at a structure that r²SCAN relaxed in our DFT code, in a cell that a learned potential had quenched. A defect's structure is a minimum from a search about one site. It needn't be the lowest there, nor its charge the stable one. The cell has one defect for about 100 O, and a uniform background cancels any charge. Its O are matched to the perfect film's by the least movement, which also names any vacant site, and a distance from the defect is from the nearest of that site and its H. r²SCAN and LAK are meta-GGAs, and HSE06 is a screened hybrid. A hyperfine coupling, as ESR or ENDOR sees it, is between the cell's one unpaired electron and a nucleus, with the atoms at rest, scalar relativity and no spin–orbit coupling. It has an isotropic (Fermi contact) part and a dipolar one, and its principal values include both. The core's polarisation is included for O, and left out for the metals. The nuclear g-factors are 5.586 for ¹H, −0.758 for ¹⁷O, 1.231 for ¹¹⁵In, 1.344 for ⁶⁹Ga and 0.350 for ⁶⁷Zn, from PySCF's table. An atom's spin is that within its own sphere, so the atoms' spins add up to less than one, and H's small sphere holds only about 37% of a neutral H atom's. The spread is the share of the atoms over which the spin lies, by the participation ratio of their spins' sizes. The pattern's standard deviation is that in field of all the ESR lines together, resolved splittings included, from the couplings of all the cell's In, Ga and H, taken as those isotopes, over all directions, at a g of 2 and in a much greater field. It isn't one line's width, and where one nucleus gives most of it, ESR may see separate lines. In, Ga and Zn count as bonded to O within 2.65, 2.35 and 2.5 Å, and to H within 2.45, 2.2 and 2.25, and H to O within 1.3. Such a form is almost never the stable one, and many sites have none. Of about 2,100, 99% lay over the mean of the two neighbouring charges in HSE06, and a neutral H atom by 1.7 to 3.2 eV. In eight small radicals in r²SCAN, each element's largest principal values were on average within 3% of those of PySCF with all electrons. In another, whose spin lies in a p orbital of O, r²SCAN's isotropic part there was 50% too large, and HSE06's 4%. At a Zn with spin in its d shell, the core's term that is left out can exceed the isotropic coupling. In six defects' cells in r²SCAN, four k-points moved the largest isotropic coupling by at most 3%, though in three the gap closed, so a larger cell, which wasn't tried, might not hold the electron so. LAK's and HSE06's values are at r²SCAN's structure, and would differ at their own. No second code has repeated a film. Against the largest principal values at ten nuclei, of interstitial Zn in ZnSe, H in CaF₂, muonium in MgO and the radicals ZnH, GaO and InO, HSE06's median miss was 5%, with eight within 30%, which passes our bars of 15% and three quarters. r²SCAN's was 5%, and LAK's 6%. But the only Ga and In among them, in GaO and InO, were 46 and 68% too small in HSE06, 30 and 44% in r²SCAN, and 10 and 12% in LAK. We found no measured coupling of a vacancy, or in a film."], "members": [{"member": "cell 2, site 136, Zn 71 (2 O and 2 H)", "r²SCAN": -83.0, "LAK": -88.0, "HSE06": -86.0}, {"member": "cell 2, site 148, Zn 64 (4 O and 1 H)", "note": "Its form relaxes to another structure in HSE06, and ionises.", "r²SCAN": -54.0, "LAK": -55.0, "HSE06": -59.0}, {"member": "cell 5, site 102, Zn 68 (4 O and 1 H)", "note": "Its form relaxes to another structure in HSE06, and ionises.", "r²SCAN": -51.0, "LAK": -53.0, "HSE06": -48.0}, {"member": "cell 6, site 119, Zn 52 (3 O and 2 H)", "note": "Its form relaxes to another structure in HSE06.", "r²SCAN": -66.0, "LAK": -68.0, "HSE06": -66.0}, {"member": "cell 6, site 132, Zn 63 (3 O and 2 H)", "note": "Its form relaxes to another structure in HSE06, and ionises.", "r²SCAN": -51.0, "LAK": -50.0, "HSE06": -54.0}], "agreement": {"margin": 10.0, "all methods": {"on_each_member's_sign": {"agree": 5, "disagree": 0}, "on_each_pair's_order": {"agree": 6, "disagree": 0, "too_close_to_tell": 4}}, "LAK against r²SCAN": {"on_each_member's_sign": {"agree": 5, "disagree": 0}, "on_each_pair's_order": {"agree": 7, "disagree": 0, "too_close_to_tell": 3}, "mean_difference": -1.8, "mean_absolute_difference_as_percent_of_the_mean_size": 3.6, "mean_absolute_difference_in_changes_between_members_as_percent_of_their_mean_size": 16.5}, "HSE06 against r²SCAN": {"on_each_member's_sign": {"agree": 5, "disagree": 0}, "on_each_pair's_order": {"agree": 6, "disagree": 0, "too_close_to_tell": 4}, "mean_difference": -1.6, "mean_absolute_difference_as_percent_of_the_mean_size": 4.6, "mean_absolute_difference_in_changes_between_members_as_percent_of_their_mean_size": 24.1}}}]}